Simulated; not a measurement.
{"reaction": "[InEtCl2]2 → 2 InEtCl2", "what": "Splitting the dimer of dichloro(ethyl)indium, in the gas", "ligands": {"Et": "ethyl"}, "about": "Each species is calculated as one uncharged molecule in vacuum, in its lowest form found, whatever its form in a real solid, liquid or vapour. Molecules are chosen to fill series, and some have never been made.", "series": ["Splitting the dimer of MEtCl2, in the gas", "Splitting the dimer of InCl2Z, in the gas", "Splitting the dimer of InEtZ2, in the gas"], "method": {"program": "The DFT code, in Gaussian basis sets, with all electrons and scalar relativity (X2C).", "structures": "Shapes, conformers and spins were searched with the learned potential OrbMol-v2. The lowest few of each spin were then relaxed in PBE0-D3(BJ), which also gave the harmonic vibrations. That used x2c-TZVPPall on C and H, and the energies' basis on other atoms.", "energies": "Single points on those structures, each with a search for lower electronic states, in x2c-TZVPPall (quadruple zeta from K on) with added diffuse functions, and with no counterpoise correction. Open shells are unrestricted, and so is a singlet where that lowers it. Each species has the spin that is lowest in ωB97M-V, which is the main method. ωB97M(2) is a double hybrid.", "CCSD(T)": "On restricted Hartree–Fock orbitals, in x2c-TZVPPall, plus MP2's change on going to x2c-QZVPPall with added diffuse functions. Hf to Hg instead have cc-pwCVTZ-PP and cc-pwCVQZ-PP, with core potentials. The valence is correlated, with any shells just under it, and the rest is frozen. It isn't extrapolated to a complete basis.", "thermal_terms": "An ideal gas at 1 bar, of rigid rotors with PBE0-D3(BJ)'s unscaled harmonic vibrations. The entropy of modes under about 100 cm⁻¹ is damped by Grimme's formula. Only one conformer counts, so entropies and free energies of floppy molecules are rough. All the methods share these terms, and the spin–orbit shift.", "charges_and_bond_orders": "Intrinsic charges and spin populations come from the DFT code's own form of intrinsic atomic orbitals, and bond orders are Wiberg–Mayer indices in similar orbitals.", "spin_orbit_coupling": "Its shift is that of self-consistent two-component PBE0, in a triple-zeta basis with spin–orbit core potentials on heavy atoms. A light degenerate radical has its first-order lowering instead, and a free F, Cl or Br atom has its hydride's shift plus that lowering (an atom's from the DFT code's built-in PBE atom)."}, "check_against_measurements": "On 20 measured enthalpies of splitting dimers (halides of Li, Na, K, Al, Ga, In, Sn and Fe, and Al2Me6), ωB97M-V is off by a mean of 5 kJ/mol (3.1%), and passes the marks that were set beforehand. Its changes between like molecules are 14% off, and 28 of the 28 clear ones have the right sign. The other methods' mean errors are PBE0-D3(BJ) 3.7%, r²SCAN-D4 3.7%, ωB97M(2) 2.9%, CCSD(T) 1.5% on 12. CCSD(T)'s leaves out 2 cases with a free Cu atom or opposed spins, withheld by a rule made after this check showed that such values can be far off.", "check_of_the_search": "Of 139 random reactions that were searched again, with 2.5 times the effort and other random starts, 0 of 263 species and 2 of 32 saddles came out over 4 kJ/mol lower. The largest fall in a barrier was 41 kJ/mol (13%). The reaction enthalpies moved by a mean of 0.1 kJ/mol (0.04%). That leaves out 1 whose repeat hadn't ended.", "products_less_reactants": {"enthalpy_at_298_K_kJ_per_mol": {"ωB97M-V": 138.5, "PBE0-D3(BJ)": 134.7, "r²SCAN-D4": 138.7, "ωB97M(2)": 139.5, "CCSD(T)": 138.6}, "agreement": "The 5 values agree on its sign. They span 5 kJ/mol, or 3% of ωB97M-V's.", "its_parts_kJ_per_mol": {"ωB97M-V electronic energy": 144.2, "spin–orbit shift": -0.3, "PBE0-D3(BJ) zero-point energy": -3.6, "heating to 298 K": -1.8}, "PBE0-D3(BJ)_entropy_at_298_K_J_per_mol_K": 199, "ωB97M-V_Gibbs_energy_at_1_bar_kJ_per_mol": {"298 K": 79, "500 K": 36, "700 K": -6}, "D3(BJ)_dispersion's_part_of_PBE0's_value_kJ_per_mol": 25.2}, "ceilings_on_the_rate": {"method": "A rough ceiling, as no path was searched: the equilibrium constant, times the rate at which the two products would rejoin if every collision of hard spheres 5 Å across did so, and at most kT/h. A barrier to rejoining, a change of spin or the need to line up makes the real rate lower, perhaps by powers of ten. It's the forward rate alone, in the high-pressure limit, so a small molecule at a reactor's pressure can be far slower, and a surface far faster. The rates aren't checked against measurements, and an error of 10 kJ/mol changes one 8-fold at 300 °C. The methods share their entropies, whose error can be tenfold too, and isn't in the spread.", "200 °C": {"log10_of_the_rate_per_s": {"ωB97M-V": 4.6, "PBE0-D3(BJ)": 5.1, "r²SCAN-D4": 4.6, "ωB97M(2)": 4.5, "CCSD(T)": 4.6}, "spread_across_methods_in_powers_of_ten": 0.5, "in_ωB97M-V": {"set_by": "the products' parting", "ΔH_kJ_per_mol": 136, "log10_of_the_prefactor_of_exp(−ΔH/RT)_per_s": 19.6}}, "300 °C": {"log10_of_the_rate_per_s": {"ωB97M-V": 7.3, "PBE0-D3(BJ)": 7.7, "r²SCAN-D4": 7.3, "ωB97M(2)": 7.2, "CCSD(T)": 7.3}, "spread_across_methods_in_powers_of_ten": 0.4, "in_ωB97M-V": {"set_by": "the products' parting", "ΔH_kJ_per_mol": 134, "log10_of_the_prefactor_of_exp(−ΔH/RT)_per_s": 19.5}}, "400 °C": {"log10_of_the_rate_per_s": {"ωB97M-V": 9.2, "PBE0-D3(BJ)": 9.5, "r²SCAN-D4": 9.2, "ωB97M(2)": 9.1, "CCSD(T)": 9.2}, "spread_across_methods_in_powers_of_ten": 0.4, "in_ωB97M-V": {"set_by": "the products' parting", "ΔH_kJ_per_mol": 132, "log10_of_the_prefactor_of_exp(−ΔH/RT)_per_s": 19.5}}}, "species": [{"species": "[InEtCl2]2", "name": "dichloro(ethyl)indium dimer", "formula": "C4H10Cl4In2", "spin": "singlet", "starts_relaxed": {"by the learned potential": 64, "by DFT, until clearly higher": 3}, "in_PBE0-D3(BJ)": {"bonds_to_the_centre": [{"ligand": "Et", "count": 2, "distances_Å": {"In–C": 2.14}, "bond_order": 0.87, "relaxed_force_constant_N_per_m": 194, "ligand's_intrinsic_charge_e": -0.19}, {"ligand": "Cl", "count": 2, "distances_Å": {"In–Cl": 2.325}, "bond_order": 0.88, "relaxed_force_constant_N_per_m": 201, "ligand's_intrinsic_charge_e": -0.38}, {"ligand": "Cl", "count": 2, "binds": "bridging", "distances_Å": {"In–Cl": [2.547, 2.549]}, "sum_of_those_bonds'_orders": 0.98, "ligand's_intrinsic_charge_e": -0.33}], "angles_degrees": {"C–In–Cl": [107, 108, 137], "Cl–In–Cl": [88, 103]}, "distance_between_the_centres_Å": 3.666, "bond_order_between_the_centres": 0.03, "centre's_charge_e": {"intrinsic": 0.9, "Bader": 1.46}, "dipole_moment_D": 0.05, "highest_filled_level_eV": -8.0, "orbital_gap_eV": 6.44, "zero_point_energy_kJ_per_mol": 354.6, "entropy_at_298_K_J_per_mol_K": 581, "strongest_harmonic_infrared_bands_[cm⁻¹,km/mol]": [[231, 117], [245, 62], [355, 108], [1198, 75], [3043, 44]], "atoms_Å": "In 0.000 0.000 0.000; C -1.172 2.725 -0.667; C 0.184 2.038 -0.627; H -1.655 2.730 0.311; H -1.065 3.765 -0.985; H -1.856 2.238 -1.363; H 0.869 2.519 0.072; H 0.667 2.023 -1.605; Cl 1.408 -1.821 0.331; Cl -1.459 -0.026 2.091; In -3.405 -1.077 0.827; C -2.185 -3.780 1.492; C -3.553 -3.119 1.449; H -1.697 -3.771 0.516; H -2.273 -4.823 1.805; H -1.513 -3.282 2.192; H -4.226 -3.611 0.746; H -4.041 -3.117 2.425; Cl -4.840 0.724 0.507; Cl -1.955 -1.024 -1.269"}}, {"species": "InEtCl2", "name": "dichloro(ethyl)indium", "formula": "C2H5Cl2In", "spin": "singlet", "starts_relaxed": {"by the learned potential": 24, "by DFT, until clearly higher": 2}, "in_PBE0-D3(BJ)": {"bonds_to_the_centre": [{"ligand": "Et", "count": 1, "distances_Å": {"In–C": 2.145}, "bond_order": 0.86, "relaxed_force_constant_N_per_m": 188, "ligand's_intrinsic_charge_e": -0.2}, {"ligand": "Cl", "count": 2, "distances_Å": {"In–Cl": 2.332}, "bond_order": 0.88, "relaxed_force_constant_N_per_m": 196, "ligand's_intrinsic_charge_e": -0.4}], "angles_degrees": {"C–In–Cl": [122, 127], "Cl–In–Cl": [112]}, "centre's_charge_e": {"intrinsic": 0.98, "Bader": 1.43}, "dipole_moment_D": 4.08, "highest_filled_level_eV": -8.17, "orbital_gap_eV": 6.48, "zero_point_energy_kJ_per_mol": 175.5, "entropy_at_298_K_J_per_mol_K": 390, "strongest_harmonic_infrared_bands_[cm⁻¹,km/mol]": [[349, 35], [362, 82], [1199, 36], [3044, 26], [3137, 15]], "atoms_Å": "In 0.000 0.000 0.000; C 0.456 -2.285 2.016; C -0.516 -1.153 1.733; H 0.516 -2.991 1.187; H 1.468 -1.920 2.200; H 0.145 -2.845 2.902; H -0.575 -0.442 2.559; H -1.531 -1.516 1.556; Cl 1.829 -0.542 -1.341; Cl -1.114 1.882 -0.794"}}], "notes_on_the_results": {"remarks": ["The dimer is bridged by 2 Cl."]}, "run_times": ["search over shapes, conformers and spins, with the learned potential OrbMol-v2, 2 runs (10 to 20 atoms): 42 to 279 s each on 4 vCPUs (AMD EPYC).", "PBE0-D3(BJ) relaxations and vibrations, in the DFT code (20 atoms): 548 s on 16 vCPUs (AMD EPYC).", "single points in four functionals, with PBE0's charges and bond orders, in the DFT code (20 atoms): 111 s on 16 vCPUs (AMD EPYC).", "PBE0-D3(BJ) relaxations and vibrations, in the DFT code (10 atoms): 228 s on 4 vCPUs (AMD EPYC).", "single points in four functionals, with PBE0's charges and bond orders, in the DFT code (10 atoms): 123 s on 4 vCPUs (AMD EPYC).", "PBE0 single points without and with spin–orbit coupling, in the DFT code (20 atoms): 50 s on 8 vCPUs (AMD EPYC).", "CCSD(T) in a triple-zeta basis, and MP2 in a quadruple-zeta one, in the DFT code (20 atoms): 31 s on one H200.", "PBE0 single points without and with spin–orbit coupling, in the DFT code (10 atoms): 10 s on 4 vCPUs (AMD EPYC).", "CCSD(T) in a triple-zeta basis, and MP2 in a quadruple-zeta one, in the DFT code (10 atoms): 55 s on 16 vCPUs (AMD EPYC)."]}